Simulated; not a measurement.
{"formula": "Zn2NI", "space_group": "Pnma", "property": "electric field gradients and quadrupole couplings", "method": {"name": "r²SCAN", "program": "dft", "known_error": "In our tests on 74 crystals, 83 quadrupole couplings of various elements lay typically 10% from the measured ones, and within 25% four times in five, though small ones can be far off."}, "notes": ["The gradients are for atoms at rest. Vzz is the tensor's principal value of largest size. A coupling is the size of eQVzz/h, for the isotope's tabulated quadrupole moment Q (Stone, IAEA, INDC(NDS)-0833, 2021). A site's number counts its element's sites in the structure's order.", "Spin–orbit coupling is left out, which can move the gradients at and beside I. In our tests it moved some heavy elements' by next to nothing, and Bi's in Bi₂Se₃ by over half.", "The remaining notes are on the crystal's structure and ground state.", "The gap in r²SCAN is typically 20 to 30% too narrow, by our tests.", "With spin–orbit coupling a gap in r²SCAN is usually too narrow, so it needn't be nearer the real one than the gap without."], "values": {"sites": {"Zn1": {"Vzz_1e21_V_per_m2": -21.3, "asymmetry": 0.11, "isotope": "67Zn", "quadrupole_coupling_size_MHz": 62.9, "highest_NQR_line_MHz": 18.8}, "Zn2": {"Vzz_1e21_V_per_m2": -18.2, "asymmetry": 0.24, "isotope": "67Zn", "quadrupole_coupling_size_MHz": 53.7, "highest_NQR_line_MHz": 15.9}, "N": {"Vzz_1e21_V_per_m2": -0.83, "asymmetry": 0.25, "isotope": "14N", "quadrupole_coupling_size_MHz": 0.41, "highest_NQR_line_MHz": 0.333}, "I": {"Vzz_1e21_V_per_m2": -8.62, "asymmetry": 0.63, "Vzz_axis": "at 78° to its shortest bond (to Zn)", "isotope": "127I", "quadrupole_coupling_size_MHz": 143, "highest_NQR_line_MHz": 40.3}}}, "structure": {"cell": {"a": 6.378, "b": 6.252, "c": 7.952}, "sites": [["Zn", "4a", 0, 0, 0], ["Zn", "4c", 0.1564, 0.25, 0.2992], ["N", "4c", 0.4434, 0.25, 0.3734], ["I", "4c", 0.4174, 0.25, 0.8827]], "relaxed_in": "r²SCAN", "starting_structure": "a calculated one from the Materials Project"}, "ground_state": {"method": "r²SCAN", "program": "dft", "energy_above_hull_meV_per_atom": 0, "magnetic_order": "none"}, "notes_on_the_results": {"notes": ["By Löwdin's projections, I's p orbital along the axis of Vzz holds 1.91 electrons, and the two across it 1.88 each on average. These counts move charge from anions to cations, so they compare only between sites with like neighbours, and to about 0.03 electron. In our tests an imbalance of under 0.2 electron followed the gradient poorly."]}, "run_times": {"this_property": ["r²SCAN single point with electric field gradients (16 atoms, 120 k-points): 16 s on 4 vCPUs (AMD EPYC).", "r²SCAN single point (16 atoms, 120 k-points): 29 s on 4 vCPUs (AMD EPYC).", "Together these used 3.0 vCPU-minutes."]}}